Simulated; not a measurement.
{"what": "Modifying a surface, as before an etch: added HF, on bare tetragonal SrTiO₃(001), TiO₂-ended", "coverage": "6 HF molecules in the cell, which is 5.0 per nm², or 3/2 for each (1×1) cell of the unreconstructed face (a tetragonal cell, with twice the cubic one's area)", "series": "The coverage changes, through 1, 3, 6, 9, 12 and 18 in the cell.", "method": "Plane-wave PAW DFT in our DFT code, with a smooth cutoff centred on 570 eV, a Γ-centred 2×2 mesh, a dipole correction, and Gaussian smearing of 0.02 eV, extrapolated to zero. Slabs and gases were relaxed in r²SCAN+rVV10. RPBE, rev-vdW-DF2 and HSE06 are single points on the r²SCAN+rVV10 structures and lattice, and of those only rev-vdW-DF2 has dispersion. The cell keeps the untreated lattice, so a modified layer can be strained. Energies have no zero-point, thermal or spin–orbit terms, and none is a barrier. Each slab's energy had a search for lower electronic states, spin-polarised ones included (a lighter one in HSE06). Each gas is the lowest of a few shapes, in each functional's own lowest spin, which needn't be the measured ground state.", "starting_surface": "Sr₁₆Ti₂₄O₆₄, over 121.1 Å². The slab was cut from the bulk crystal, with 5 planes, of which the lowest 2 are held. Its back is bare and relaxed. This slab is the plain cut of the crystal's low-temperature form, and leaves out any reconstruction of the real face.", "search": "Basin hopping with short anneals, on the learned potentials PET-MAD-XS and PET-MAD-S (1.6), which have no spin, tried 13,059 structures, with the added atoms on the surface, in its bonds and beneath it. From the lowest, 200 more were tried on another learned potential. The lowest structures at a neighbouring coverage (after a further search) and with other added elements were also tried here, first on a learned potential. The surface's own atoms could move, but none was added or lost. A structure didn't count if a molecule had come off (but for a hydride that hydrogen bonds hold), if two like added atoms had bonded, if one lay among the held atoms, or if it stood over 6 Å above the starting top. DFT calculated 20 of them and relaxed 16, with PET-MAD-S choosing the optimiser's steps. The lowest in this cell needn't be the real surface's form, nor one that it can reach.", "known_errors": "This surface's values haven't been checked against measurements. On elemental metals, r²SCAN+rVV10 overbound 14 measured adatoms by a mean 12% of their bonds (0.41 eV), and RPBE erred by 5%. Against nine measured enthalpies of reactions among main-group gases, the bare electronic energies were off by a mean 2% (0.16 eV) in r²SCAN+rVV10, 8% in RPBE, 5% in rev-vdW-DF2 and 2% in HSE06. Against four of tungsten's fluorides, which also lack spin–orbit coupling, r²SCAN+rVV10 overbound by a mean 7% (0.9 eV). Removal energies haven't been checked against measurements, and aren't etch rates. They can jump by several eV between coverages, with how well the hole heals. Of about 1,600 whose remaining atoms another calculation also reached, a fifth were over 10% lower with the rest in its lowest known form. RPBE's removal energies can be far below the others'. In one test each on Si, TiN and HfO₂, relaxing the slabs in RPBE at its own volume raised them by 1, 5 and 19% (up to 0.65 eV), which closed under a fifth of that difference. A second search, twice as hard and from another seed, ended over 0.05 eV a cell above or below the first in 3 of 78 plain overlayers, and in 33 of 76 rebuilt layers. Those 33 differed by a median 3% of the mean reaction energy (0.04 eV), and four by over 10%. On the same structures and one k-point, VASP differed from our DFT code by a mean 0.7% in both 173 reaction energies (0.01 eV) and 100 removal energies (0.03 eV). Lower structures can still have been missed. A rebuilt layer's shift of levels depends on the structure that its search ended in, which all the methods share. In 76 such layers a second search moved it by a mean 22% (0.24 eV) in r²SCAN+rVV10, and by up to 2 eV, with a change of sign. It moved 78 plain overlayers' shifts by a mean 4%, and seven of those by 0.05 to 0.5 eV.", "lowest_structure_in_r²SCAN+rVV10": "Back bonds broken in the cell: 12. Added atoms that lie beneath a neighbour, other than H on N, O or a halogen: 0. Still whole: 0 of the 6 HF. Formed, and still on the surface: 2 H₂O (2 bonded to an atom of the surface).", "reaction_energies_eV (negative is downhill)": [{"reaction": "HF(g) → HF(surface, split or whole)", "mean_from_the_starting_surface": {"r²SCAN+rVV10": -2.01, "RPBE": -1.44, "rev-vdW-DF2": -1.79, "HSE06": -1.79}, "methods_on_its_sign": "they agree", "mean_from_3_to_6_in_the_cell": {"r²SCAN+rVV10": -2.0, "RPBE": -1.36, "rev-vdW-DF2": -1.78, "HSE06": -1.76}}], "taking_off_an_atom": {"about": "The energy to take one atom of the surface into the gas, alone or with ligands from within 5 Å. PET-MAD-S ranked up to 12 unlike atoms that have enough within that reach, mostly with only their own and the nearest others, and DFT relaxed what the easiest of those left behind. That had no further search, so each value is an upper bound on its reaction's energy in this cell. A lone atom was taken from a modified site. Bonds and moves are net changes, since a like atom can drop into the hole. Only these products were tried.", "from_this_surface": [{"leaves_as": "SrF₂(g)", "its_unpaired_electrons_in_r²SCAN+rVV10": 0, "energy_eV": {"r²SCAN+rVV10": 5.8, "RPBE": 3.26, "rev-vdW-DF2": 5.09, "HSE06": 4.71}, "methods_on_the_sign": "they agree", "bonds_cut": {"Sr–O": 7, "Sr–F": 1, "Ti–F": 3}, "net_bonds_gained_by_the_rest": {"Ti–O": 1, "Sr–F": -1}, "its_ligands": "It had 1 of its 2 ligands, and took 1 from other atoms.", "atoms_tried": 4, "largest_move_of_the_rest_Å": 2.52}, {"leaves_as": "TiF₄(g)", "its_unpaired_electrons_in_r²SCAN+rVV10": 0, "energy_eV": {"r²SCAN+rVV10": 6.14, "RPBE": 3.39, "rev-vdW-DF2": 5.28, "HSE06": 5.0}, "methods_on_the_sign": "they agree", "bonds_cut": {"Ti–F": 4, "Ti–O": 4, "Sr–F": 4}, "net_bonds_gained_by_the_rest": {"Sr–O": -2, "Ti–O": 1}, "its_ligands": "It had 2 of its 4 ligands, and took 2 from other atoms.", "atoms_tried": 3, "largest_move_of_the_rest_Å": 2.7}, {"leaves_as": "H₂O(g)", "its_unpaired_electrons_in_r²SCAN+rVV10": 0, "energy_eV": {"r²SCAN+rVV10": 1.42, "RPBE": 0.67, "rev-vdW-DF2": 1.23, "HSE06": 1.13}, "methods_on_the_sign": "they agree", "bonds_cut": {"Ti–O": 1}, "its_ligands": "It had 2 of its 2 ligands already.", "atoms_tried": 6, "largest_move_of_the_rest_Å": 0.96}]}, "the_modified_layer": {"about": "All in r²SCAN+rVV10, as means over each group. For the surface's own atoms, two numbers are the values before and after the modification. Bonds are judged by distance. A back bond joins two of the starting surface's atoms, other than H and terminal groups, and counts as broken once it's 25% longer or another atom has gone into it. ICOHP (more negative for a stronger covalent bond, and not a bond energy) and the bond order ICOBI come from our DFT code's own, still provisional projection, and compare only between bonds of the same elements. Bader's charges are left out where their basins are in doubt. Löwdin's depend on the projection, and show only trends. An H on an anion can lie near enough to Sr to count as bonded to it, here and in the removals, which is only a contact.", "added_atoms": [{"atoms": "4 F, bonded to 2 Sr and 2 Ti", "height_over_those_Å": 0.66, "Bader_charge_e": -0.82, "Löwdin_charge_e": -0.63, "F–Sr": {"length_Å": 2.54, "range_Å": [2.49, 2.59], "ICOHP_eV": -0.65, "ICOBI": 0.06}, "F–Ti": {"length_Å": 2.159, "range_Å": [2.13, 2.19], "ICOHP_eV": -2.04, "ICOBI": 0.21}}, {"atoms": "2 F, bonded to 1 Ti", "height_over_those_Å": 1.75, "Bader_charge_e": -0.66, "Löwdin_charge_e": -0.45, "F–Ti": {"length_Å": 1.791, "ICOHP_eV": -5.83, "ICOBI": 0.83}}, {"atoms": "6 H, bonded to 1 O", "height_over_those_Å": 0.26, "Bader_charge_e": 0.62, "Löwdin_charge_e": 0.42, "H–O": {"length_Å": 0.978, "ICOHP_eV": -9.13, "ICOBI": 0.76}}], "lowest_and_highest_added_atom_over_the_starting_top_Å": [-0.37, 2.28], "mean_distance_to_the_nearest_like_added_atom_Å": {"F": 2.73, "H": 1.79}, "the_surface's_atoms": [{"atoms": "2 lifted O, bonded to 1 H of the added atoms", "rise_Å": 1.83, "Bader_charge_e": [-1.25, -1.2], "change_of_Löwdin_charge_e": 0.1, "back_bonds_an_atom": {"before": 4.0, "kept": 1.0, "broken": 3.0}, "kept_back_bonds": {"to": "Ti", "length_Å": [2.049, 1.896], "ICOHP_eV": [-3.51, -5.16], "ICOBI": [0.504, 0.795]}}, {"atoms": "2 lifted O, bonded to 2 H of the added atoms", "rise_Å": 1.94, "Bader_charge_e": [-1.25, -1.22], "change_of_Löwdin_charge_e": 0.2, "back_bonds_an_atom": {"before": 4.0, "kept": 1.0, "broken": 3.0}, "kept_back_bonds": {"to": "Ti", "length_Å": [1.863, 2.146], "ICOHP_eV": [-5.66, -2.7], "ICOBI": [0.953, 0.35]}}, {"atoms": "4 Sr, bonded to 1 F of the added atoms", "rise_Å": -0.11, "Bader_charge_e": [1.62, 1.63], "change_of_Löwdin_charge_e": 0.0, "back_bonds_an_atom": {"before": 8.0, "kept": 7.0, "broken": 1.0}, "kept_back_bonds": {"to": "O", "length_Å": [2.691, 2.708], "ICOHP_eV": [-0.58, -0.55], "ICOBI": [0.065, 0.06]}}, {"atoms": "2 Sr, bonded to 2 F of the added atoms", "rise_Å": -0.1, "Bader_charge_e": [1.62, 1.64], "change_of_Löwdin_charge_e": 0.0, "back_bonds_an_atom": {"before": 8.0, "kept": 6.0, "broken": 2.0, "new": {"O": 2.0}}, "kept_back_bonds": {"to": "O", "length_Å": [2.715, 2.741], "ICOHP_eV": [-0.54, -0.51], "ICOBI": [0.061, 0.056]}}, {"atoms": "2 Ti, bonded to 1 F of the added atoms", "rise_Å": 0.07, "Bader_charge_e": [2.29, 2.33], "change_of_Löwdin_charge_e": 0.03, "back_bonds_an_atom": {"before": 5.0, "kept": 5.0}, "kept_back_bonds": {"to": "O", "length_Å": [1.929, 1.942], "ICOHP_eV": [-4.84, -4.81], "ICOBI": [0.776, 0.743]}}, {"atoms": "4 Ti, bonded to 2 F of the added atoms", "rise_Å": 0.19, "Bader_charge_e": [2.29, 2.36], "change_of_Löwdin_charge_e": 0.08, "back_bonds_an_atom": {"before": 5.0, "kept": 4.0, "broken": 1.0}, "kept_back_bonds": {"to": "O", "length_Å": [1.926, 1.92], "ICOHP_eV": [-4.86, -4.98], "ICOBI": [0.779, 0.778]}}], "broken_back_bonds_in_the_cell": 12}, "levels_eV": {"about": "The edges are the highest filled and lowest empty levels on the mesh, from the vacuum over the top face. The whole slab's are often states of its untreated back, so the upper half's take only levels with a third or more of their weight above about the starting slab's middle, and can jump by 1 eV or more as a level crosses that share. They are a thin slab's, which may be surface states, and aren't the bulk's ionisation energy or electron affinity.", "edges": {"r²SCAN+rVV10": {"before": {"whole_slab": [-5.5, -3.78], "upper_half": [-5.5, -3.78]}, "after": {"whole_slab": [-5.88, -4.29], "upper_half": [-6.76, -4.29]}}, "HSE06": {"before": {"whole_slab": [-6.16, -3.3], "upper_half": [-6.16, -3.3]}, "after": {"whole_slab": [-6.65, -3.92], "upper_half": [-7.49, -3.92]}}}, "rise_of_the_vacuum_level_over_the_held_atoms'_potential": {"r²SCAN+rVV10": 0.38, "RPBE": 0.4, "rev-vdW-DF2": 0.31, "HSE06": 0.49}}, "other_structures": {"others_that_r²SCAN+rVV10_relaxed_to_within_0.01_to_0.2_eV_a_cell": 6, "some_with_other_sites_or_bonds (which needn't be the next lowest)": [{"r²SCAN+rVV10_energy_above_this_one_eV_a_cell": 0.23, "added_atoms": "6 H bonded to 1 O; 4 F bonded to 1 Ti; 2 F bonded to 2 Sr and 2 Ti. Broken bonds of the surface's own: 6."}, {"r²SCAN+rVV10_energy_above_this_one_eV_a_cell": 1.07, "added_atoms": "6 F bonded to 1 Ti; 6 H bonded to 1 O. Broken bonds of the surface's own: 0."}]}, "structure": {"about": "Relaxed in r²SCAN+rVV10, in Cartesian Å, and without its 40 deepest atoms.", "cell": [[11.005, 0.0, 0.0], [0.0, 11.005, 0.0], [0.0, 0.0, 27.0]], "added": ["H 3.13 3.84 12.07", "H 8.63 3.84 12.07", "H 0.71 6.04 12.05", "H 6.21 6.05 12.05", "H 7.12 4.02 11.70", "H 1.62 4.02 11.70", "F 2.56 8.17 11.67", "F 8.06 8.17 11.67", "F 1.35 6.87 9.60", "F 6.85 6.87 9.60", "F 6.85 4.14 9.42", "F 1.34 4.14 9.42"], "others": ["O 7.87 3.36 11.72", "O 2.37 3.36 11.72", "O 0.37 5.25 11.62", "O 5.87 5.25 11.62", "Ti 2.86 8.41 9.92", "Ti 8.36 8.41 9.92", "O 9.58 1.34 9.90", "O 4.08 1.34 9.90", "Ti 5.24 5.48 9.85", "Ti 10.74 5.48 9.85", "O 6.81 1.42 9.80", "O 1.31 1.42 9.80", "Ti 8.32 2.57 9.77", "Ti 2.82 2.57 9.77", "O 9.65 9.65 9.77", "O 4.15 9.65 9.77", "O 9.59 6.87 9.76", "O 4.09 6.87 9.76", "O 4.09 4.10 9.68", "O 9.60 4.10 9.68", "Ti 0.09 11.00 9.65", "Ti 5.59 11.00 9.65", "O 1.36 9.66 9.65", "O 6.87 9.66 9.65", "O 2.79 2.62 7.87", "O 8.29 2.62 7.87", "Sr 0.01 8.21 7.87", "Sr 5.51 8.21 7.87", "O 10.96 0.10 7.86", "O 5.45 0.10 7.86", "Sr 8.21 5.52 7.85", "Sr 2.71 5.52 7.85", "O 2.78 8.25 7.84", "O 8.28 8.25 7.84", "O 5.45 5.57 7.83", "O 10.95 5.57 7.83", "Sr 5.49 2.76 7.82", "Sr 11.00 2.75 7.82", "Sr 8.27 10.95 7.80", "Sr 2.77 10.95 7.80", "Ti 2.75 8.19 5.96", "Ti 8.26 8.19 5.96", "Ti 10.98 5.47 5.95", "Ti 5.48 5.47 5.95", "O 1.32 4.07 5.95", "O 6.82 4.07 5.95", "O 6.81 9.60 5.93", "O 1.30 9.60 5.93", "O 9.55 4.20 5.93", "O 4.05 4.20 5.93", "O 4.07 9.73 5.91", "Ti 8.25 2.71 5.91", "Ti 2.75 2.71 5.91", "O 9.57 9.73 5.91", "O 6.94 6.83 5.89", "O 1.44 6.83 5.89", "O 1.44 1.33 5.88", "O 6.94 1.33 5.88", "O 4.19 6.97 5.86", "O 9.69 6.97 5.86", "O 4.20 1.46 5.85", "O 9.70 1.46 5.85", "Ti 5.49 10.96 5.85", "Ti 10.99 10.96 5.85"]}, "run_times": ["r²SCAN+rVV10 relaxation of the starting surface in our DFT code, with other functionals' single points (104 atoms): 1,175 s on 16 vCPUs (Intel Xeon).", "r²SCAN+rVV10 relaxations of a gas in our DFT code, with other functionals' single points, 4 runs (2 to 5 atoms): 167 to 1,851 s each on 8 vCPUs (AMD EPYC, Intel Xeon).", "relaxations with the treatment undone, on the learned potential PET-MAD-S (1.6): 51 s on 16 vCPUs (AMD EPYC 9755).", "HSE06 single points in our DFT code, from r²SCAN+rVV10's states, 2 runs (104 to 116 atoms): 51 to 149 s each on one H100.", "basin hopping on the learned potentials PET-MAD-XS and PET-MAD-S (1.6), 3 runs (116 atoms): 2,406 to 3,690 s each on 16 vCPUs (AMD EPYC, Intel Xeon).", "random changes to structures, with no calculation: 9 s on 4 vCPUs (AMD EPYC).", "relaxations with a learned potential, and not DFT, 4 runs (116 atoms): 3 to 16 s each on one shared H100.", "r²SCAN+rVV10 relaxations of a coverage's candidates in our DFT code, with other functionals' single points (116 atoms): 4,705 s on 16 vCPUs (Intel Xeon 6975P-C).", "r²SCAN+rVV10 relaxations of the surfaces that products leave behind, in our DFT code, with other functionals' single points (111 atoms): 2,988 s on 16 vCPUs (Intel Xeon 6975P-C)."]}